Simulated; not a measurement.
{"material": "amorphous SiO₂/largely crystalline HfO₂ with an oxide layer of 50% Mg and 50% Sm", "family": "dipole layers between amorphous silica and largely crystalline hafnia", "design": {"dopant": "Mg", "codopant": "Sm", "share": 50}, "added_cations_1e14_per_cm2": {"Mg": 3.63, "Sm": 3.63}, "method": "Learned potentials made this structure. NEP89 quenched the two films, and PET-MAD relaxed them, and then, with every mass set to 25 u, melted the middle of the stack at 5000 K, held it at 3200 K for 4.5 ps, cooled it to 1400 K in 9 ps and then to 100 K, and relaxed it. r²SCAN in our DFT code at 500 eV (PAW, Γ point, dipole correction) then relaxed it for up to 12 steps, towards 0.12 eV/Å. Atoms tagged 0 stayed where the potentials put them, and those tagged 2 moved as one body. The undoped stacks' and crystalline oxides' values were calculated beforehand in our DFT code, with the same PAW files. A threshold shift is the vacuum step of a blank, which is the same stack with a layer of HfO₂, less this stack's. The learned potential is poor for open 4f shells, so it melted Y in place of Sm, and only the DFT relaxation tells the two apart. There Sm is trivalent, with its 4f electrons held in the core, so their levels are left out of the gap.", "check_against_measurements": "This method missed its check: for six elements, differences between mean shifts were 0.32 V off, where 0.25 was allowed and predicting no change gives 0.44. That supports a large change's direction, and not its size. The other quantities are unchecked. No measured shift was compared for Sm.", "limits": "There is no silicon channel, gate metal or fixed charge, and the layer was put at the interface by hand. The potentials have no explicit long-range electrostatics. PET-MAD's energies favour large dipoles more than r²SCAN's do, so it probably exaggerates differences between layers. The slab's free faces can set its gap. The melt's height is fixed by an assumed volume for each oxide, which the added thickness mostly repeats.", "note": "This is one small glass. Its step scatters from glass to glass by 0.6 to 1.2 V, depending on the layer, so only the mean of many is a prediction. A state's shares are as our DFT code divides it among the atoms, and another division would give other shares.", "caution": "Some of these results are doubtful; see the notes after them.", "zero_of_the_shifts": "The blank only adds HfO₂ to HfO₂, which should shift nothing, yet its vacuum step lies 0.26 ± 0.05 V from that of the stack with no layer, for an unknown cause. So the zero of these shifts is unsure by about that much, and those from the blank were mostly more negative than the measured ones.", "threshold_shift_of_all_cells_V": {"mean": -0.436, "standard_error": 0.072, "cells": 128, "mean_from_the_stack_with_no_layer": -0.172}, "r2SCAN": {"vacuum_step_hafnia_less_silica_eV": -1.972, "slab_gap_eV": 4.005, "highest_filled_state_shares": {"O": 0.96, "Si": 0.03, "Hf": 0.0, "Sm": 0.01, "Mg": 0.0}, "lowest_empty_state_shares": {"O": 0.39, "Si": 0.0, "Hf": 0.61, "Sm": 0.0, "Mg": 0.0}, "threshold_shift_V": 0.682, "largest_force_left_eV_per_angstrom": 0.087, "dopants": {"Mg": {"effective_coordination_number": 4.63, "oxygen_bond_angstrom": 2.019, "share_of_its_oxygens_on_Si": 0.35, "share_of_its_oxygens_on_Hf": 0.65}, "Sm": {"effective_coordination_number": 5.85, "oxygen_bond_angstrom": 2.35, "share_of_its_oxygens_on_Si": 0.43, "share_of_its_oxygens_on_Hf": 0.71}}, "Si_O_Si_bridges": 41, "oxygens_on_one_Si": 14, "O_O_bonds": 0}, "structure_from_the_learned_potentials": {"cell_angstrom": [10.5, 10.5, 29.0], "elements": "O Si O Si O O O Si Si Si Si O O O O O O O Si O O O O O O O O Si Si O O O Si Si Si Si O O O O O Si O Si Si O O Si O O O Si Si Si O O Si O O O O O O O O O O Si Si O O Si O O O Hf Hf O O O O Hf Hf O O Hf O O O Hf Hf O Hf O O O O O O Hf Hf Hf O Hf Hf O O O O O O O O O Hf Hf Hf O O O O Hf Hf O O O Hf O O Hf O Hf Hf O Hf O O O O Hf O O O O O O Sm Mg O O Mg O Sm O O Mg O O Sm O Sm Mg", "tags": "000111001000100001110011001000101100001100001110000111111100111110111110122111221122221221111121112222111211111111122221222222111121212122122222111111111111111111", "positions_angstrom": [[5.39, 8.342, 5.922], [2.246, 3.444, 6.006], [2.34, 6.485, 7.99], [2.608, 8.961, 11.476], [8.868, 5.671, 10.39], [6.979, 10.179, 13.733], [1.194, 2.421, 5.288], [0.856, 8.887, 6.504], [8.991, 4.26, 9.559], [4.861, 2.137, 6.62], [2.404, 6.354, 6.361], [0.125, 1.775, 7.613], [9.576, 8.632, 10.211], [1.341, 10.381, 6.067], [5.27, 7.155, 8.237], [6.27, 3.005, 6.632], [5.158, 4.375, 8.481], [3.868, 2.699, 10.586], [2.695, 1.606, 10.978], [5.859, 6.674, 13.855], [3.773, 2.955, 5.713], [7.704, 4.504, 8.516], [8.097, 1.706, 14.844], [2.207, 4.626, 12.901], [3.962, 6.274, 5.992], [1.108, 8.76, 8.102], [2.579, 8.19, 10.061], [6.443, 4.4, 7.485], [5.823, 9.786, 6.536], [7.312, 9.922, 5.947], [7.913, 0.226, 10.455], [1.628, 7.661, 5.766], [5.566, 5.976, 15.271], [7.536, 1.799, 10.688], [0.986, 2.712, 8.593], [5.941, 8.342, 9.093], [6.418, 5.698, 6.493], [5.719, 9.681, 8.164], [3.12, 0.023, 11.193], [1.06, 6.968, 13.999], [4.353, 1.982, 8.171], [0.433, 1.247, 6.11], [5.031, 0.62, 6.062], [8.786, 10.09, 6.499], [0.234, 8.111, 13.205], [5.586, 8.493, 10.648], [3.489, 8.083, 12.534], [1.553, 7.498, 9.003], [9.752, 8.802, 6.236], [9.444, 0.815, 5.648], [1.853, 4.984, 5.671], [1.852, 3.223, 13.487], [9.7, 7.048, 10.686], [3.277, 4.039, 15.836], [1.142, 9.029, 12.199], [2.187, 1.953, 12.496], [6.97, 1.31, 13.68], [6.28, 2.301, 9.832], [0.121, 3.906, 9.24], [8.699, 10.322, 8.115], [7.552, 8.215, 9.038], [4.042, 5.276, 15.053], [3.833, 3.538, 17.261], [0.56, 6.646, 9.908], [1.583, 1.8, 9.813], [2.088, 3.343, 7.605], [0.412, 3.019, 14.203], [8.438, 9.511, 9.475], [4.888, 2.94, 9.332], [8.685, 2.888, 10.383], [7.199, 1.976, 12.259], [5.295, 6.881, 6.636], [0.798, 4.182, 20.073], [7.784, 0.612, 23.708], [7.455, 9.362, 21.894], [5.009, 5.708, 19.581], [10.068, 2.432, 19.46], [3.3, 6.166, 18.63], [10.224, 0.616, 23.657], [4.927, 9.368, 21.698], [9.132, 7.525, 16.571], [4.942, 2.449, 19.448], [1.093, 4.111, 22.183], [2.532, 4.11, 23.71], [4.974, 7.616, 23.656], [8.929, 5.862, 23.283], [0.781, 7.656, 20.119], [7.783, 4.111, 23.712], [2.206, 2.361, 21.895], [9.761, 2.409, 15.719], [3.76, 8.685, 16.483], [8.739, 7.701, 19.42], [9.868, 5.964, 19.662], [6.08, 0.629, 19.999], [2.533, 0.61, 23.709], [3.64, 3.962, 19.786], [8.942, 0.616, 19.749], [0.923, 0.523, 19.985], [7.456, 2.363, 21.896], [3.678, 5.861, 23.284], [3.679, 9.36, 23.283], [6.343, 4.113, 22.184], [6.295, 2.32, 17.829], [2.175, 4.405, 18.445], [9.95, 9.384, 19.704], [2.205, 9.362, 21.895], [5.336, 7.23, 16.347], [3.14, 0.244, 16.451], [8.033, 9.991, 17.036], [1.191, 2.463, 18.193], [2.097, 7.703, 16.366], [6.14, 4.018, 20.115], [0.618, 5.916, 18.124], [9.217, 4.323, 16.245], [7.541, 4.03, 17.481], [1.092, 0.612, 22.184], [8.929, 2.362, 23.285], [10.224, 4.117, 23.653], [10.178, 2.369, 21.699], [3.606, 0.932, 19.184], [7.784, 7.611, 23.709], [1.093, 7.612, 22.181], [8.929, 9.361, 23.284], [2.533, 7.61, 23.707], [10.177, 9.371, 21.698], [10.177, 5.87, 21.698], [4.698, 9.61, 19.567], [8.862, 4.27, 19.2], [8.899, 2.245, 17.703], [9.792, 9.423, 16.215], [2.206, 5.86, 21.895], [1.885, 0.496, 18.017], [6.343, 7.612, 22.183], [6.546, 4.849, 15.865], [6.342, 0.611, 22.183], [3.062, 9.057, 18.522], [7.456, 5.861, 21.897], [10.224, 7.617, 23.654], [5.686, 7.708, 19.88], [3.678, 2.361, 23.285], [4.928, 2.367, 21.701], [4.973, 4.116, 23.656], [4.974, 0.613, 23.655], [4.927, 5.87, 21.7], [5.549, 1.668, 14.423], [1.829, 4.611, 16.298], [5.642, 8.543, 12.841], [2.838, 6.338, 13.425], [0.465, 9.337, 17.947], [4.588, 9.531, 14.801], [7.546, 0.922, 18.519], [9.677, 7.244, 12.291], [6.204, 0.185, 15.951], [6.632, 5.695, 18.314], [2.971, 2.84, 14.739], [3.667, 0.956, 14.65], [10.005, 9.061, 14.288], [5.548, 9.48, 17.721], [7.162, 7.741, 17.774], [0.298, 0.756, 16.28], [0.203, 6.068, 15.888], [1.818, 7.542, 18.398]]}, "structure_after_r2SCAN": {"cell_angstrom": [10.5, 10.5, 29.0], "elements": "O Si O Si O O O Si Si Si Si O O O O O O O Si O O O O O O O O Si Si O O O Si Si Si Si O O O O O Si O Si Si O O Si O O O Si Si Si O O Si O O O O O O O O O O Si Si O O Si O O O Hf Hf O O O O Hf Hf O O Hf O O O Hf Hf O Hf O O O O O O Hf Hf Hf O Hf Hf O O O O O O O O O Hf Hf Hf O O O O Hf Hf O O O Hf O O Hf O Hf Hf O Hf O O O O Hf O O O O O O Sm Mg O O Mg O Sm O O Mg O O Sm O Sm Mg", "tags": "000111001000100001110011001000101100001100001110000111111100111110111110122111221122221221111121112222111211111111122221222222111121212122122222111111111111111111", "positions_angstrom": [[5.39, 8.342, 5.922], [2.246, 3.444, 6.006], [2.34, 6.485, 7.99], [2.657, 9.051, 11.381], [8.888, 5.657, 10.403], [7.076, 10.442, 14.071], [1.194, 2.421, 5.288], [0.856, 8.887, 6.504], [8.997, 4.254, 9.546], [4.861, 2.137, 6.62], [2.404, 6.354, 6.361], [0.125, 1.775, 7.613], [9.598, 8.601, 10.134], [1.341, 10.381, 6.067], [5.27, 7.155, 8.237], [6.27, 3.005, 6.632], [5.158, 4.375, 8.481], [3.895, 2.758, 10.581], [2.735, 1.665, 10.957], [5.832, 6.825, 13.668], [3.773, 2.955, 5.713], [7.704, 4.504, 8.516], [7.955, 2.233, 14.801], [2.213, 4.704, 12.544], [3.962, 6.274, 5.992], [1.108, 8.76, 8.102], [2.609, 8.235, 9.999], [6.443, 4.4, 7.485], [5.823, 9.786, 6.536], [7.312, 9.922, 5.947], [7.919, 0.18, 10.448], [1.628, 7.661, 5.766], [5.413, 6.244, 15.095], [7.564, 1.766, 10.633], [0.986, 2.712, 8.593], [5.941, 8.342, 9.093], [6.418, 5.698, 6.493], [5.719, 9.681, 8.164], [3.215, 0.105, 11.151], [1.219, 7.122, 13.734], [4.353, 1.982, 8.171], [0.433, 1.247, 6.11], [5.031, 0.62, 6.062], [8.786, 10.09, 6.499], [0.318, 8.267, 13.052], [5.575, 8.573, 10.619], [3.512, 8.178, 12.433], [1.553, 7.498, 9.003], [9.752, 8.802, 6.236], [9.444, 0.815, 5.648], [1.853, 4.984, 5.671], [1.787, 3.415, 13.308], [9.718, 7.04, 10.671], [3.111, 4.349, 15.681], [1.158, 9.216, 12.034], [2.238, 2.0, 12.509], [6.956, 1.518, 13.684], [6.292, 2.264, 9.8], [0.121, 3.906, 9.24], [8.699, 10.322, 8.115], [7.547, 8.187, 9.023], [3.908, 5.526, 14.84], [3.69, 3.895, 17.114], [0.604, 6.633, 9.945], [1.592, 1.832, 9.831], [2.088, 3.343, 7.605], [0.308, 3.306, 13.954], [8.439, 9.481, 9.448], [4.912, 2.94, 9.319], [8.709, 2.852, 10.319], [7.287, 1.943, 12.201], [5.295, 6.881, 6.636], [0.65, 4.62, 19.863], [7.601, 1.067, 23.493], [7.273, 9.817, 21.68], [4.833, 6.162, 19.371], [9.959, 2.863, 19.271], [3.144, 6.619, 18.398], [10.042, 1.072, 23.442], [4.744, 9.824, 21.484], [8.891, 8.057, 16.412], [4.724, 2.916, 19.262], [0.911, 4.567, 21.969], [2.35, 4.566, 23.495], [4.791, 8.072, 23.442], [8.747, 6.318, 23.069], [0.618, 8.13, 19.902], [7.601, 4.567, 23.497], [2.024, 2.817, 21.681], [9.668, 2.912, 15.561], [3.599, 9.06, 16.215], [8.573, 8.154, 19.264], [9.694, 6.44, 19.459], [5.868, 1.056, 19.779], [2.351, 1.066, 23.495], [3.448, 4.433, 19.608], [8.799, 1.082, 19.668], [0.775, 0.975, 19.731], [7.273, 2.819, 21.682], [3.496, 6.317, 23.07], [3.496, 9.816, 23.069], [6.161, 4.569, 21.97], [6.149, 2.747, 17.67], [1.996, 4.855, 18.247], [9.775, 9.838, 19.48], [2.023, 9.817, 21.68], [5.112, 7.553, 16.074], [3.065, 0.692, 16.215], [7.755, 10.524, 16.989], [1.026, 2.902, 17.944], [1.912, 8.121, 16.192], [5.962, 4.453, 19.904], [0.463, 6.363, 17.936], [9.087, 4.788, 16.109], [7.429, 4.465, 17.347], [0.91, 1.068, 21.969], [8.747, 2.818, 23.07], [10.042, 4.573, 23.439], [9.996, 2.824, 21.485], [3.432, 1.398, 18.912], [7.602, 8.067, 23.494], [0.911, 8.068, 21.967], [8.746, 9.817, 23.069], [2.351, 8.066, 23.493], [9.995, 9.827, 21.483], [9.994, 6.326, 21.484], [4.426, 10.062, 19.37], [8.706, 4.741, 19.05], [8.774, 2.692, 17.57], [9.44, 9.942, 15.96], [2.023, 6.316, 21.68], [1.695, 0.904, 17.713], [6.16, 8.068, 21.969], [6.365, 5.132, 15.747], [6.16, 1.067, 21.968], [2.774, 9.554, 18.326], [7.274, 6.317, 21.683], [10.042, 8.072, 23.44], [5.47, 8.158, 19.695], [3.496, 2.816, 23.071], [4.746, 2.823, 21.486], [4.791, 4.572, 23.442], [4.792, 1.069, 23.441], [4.744, 6.326, 21.485], [5.407, 1.909, 14.082], [1.674, 4.97, 16.108], [5.672, 8.826, 12.839], [2.914, 6.39, 13.114], [0.172, 9.814, 17.662], [4.321, 9.872, 14.517], [7.435, 1.408, 18.449], [9.686, 7.354, 12.26], [5.773, 0.986, 16.099], [6.455, 6.116, 18.13], [2.831, 3.124, 14.625], [3.461, 1.2, 14.204], [10.105, 9.114, 14.231], [5.205, 9.807, 17.523], [6.93, 8.231, 17.574], [0.119, 1.174, 16.019], [0.069, 6.636, 15.65], [1.647, 7.979, 18.191]]}, "notes_on_the_results": {"known_limit": "Where our DFT code holds a lanthanide's 4f shell in the core, it uses pslibrary's PAW files with an added f projector. That projector was set by agreement with VASP, so a repeat in VASP isn't wholly independent. "}, "run_times": ["melt and quench of 2 cells with the learned potential PET-MAD, 64 runs (162 atoms): 2,073 to 5,385 s each on 4 vCPUs (AMD EPYC, Intel Xeon).", "r²SCAN relaxation in our DFT code, 128 runs (162 atoms): 126 to 837 s each on 16 vCPUs (AMD EPYC, Intel Xeon).", "HSE06 single point in our DFT code, 4 runs (162 atoms): 454 to 574 s each on 16 vCPUs (AMD EPYC)."]}